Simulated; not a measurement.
{"formula": "MoI2", "space_group": "Cmce", "property": "relaxed structure and ground state", "method": {"name": "vdW-DF-cx", "program": "VASP 6.6.1", "in_general": "The crystal is relaxed with density functional theory in VASP, a plane-wave PAW code, using vdW-DF-cx, a nonlocal van der Waals functional, with spin. DFT starts from a learned potential's guess (PET-MAD or PET-OMat) where that lies near the starting structure, and from the starting structure too where the guess goes far. A few collinear magnetic orders are tried wherever a moment survives, and the relaxation keeps the starting symmetry unless such an order lowers it. All this is at 0 K, for perfectly ordered crystals, without zero-point energy, spin–orbit coupling or a Hubbard U. VASP gives the energies, forces and stresses, and our own optimiser moves the atoms and the cell, with the stress corrected for the finite cutoff.", "caveats": ["Spin–orbit coupling, which is left out, may narrow this gap. In our tests on 207 iodides, pooled over methods from PBE and r²SCAN to hybrids and G₀W₀, it took 0.2 eV off the gap in the median, and up to 0.5."]}, "values": {"volume_Å3_per_atom": 34.39, "density_g_per_cm3": 5.63, "formation_energy_eV_per_atom": -0.35, "band_gap_eV": 1.64, "least_direct_gap_eV": 1.66, "magnetic_order": "none"}, "structure": {"cell": {"a": 15.751, "b": 12.546, "c": 12.53}, "sites": [["Mo", "8d", 0.119, 0, 0], ["Mo", "8f", 0, 0.065, 0.1355], ["Mo", "8f", 0, 0.1355, 0.9351], ["I", "8d", 0.2976, 0, 0], ["I", "8f", 0, 0.1505, 0.3498], ["I", "16g", 0.1239, 0.0739, 0.7907], ["I", "16g", 0.1246, 0.2088, 0.074]], "relaxed_in": "vdW-DF-cx", "starting_structure": "a measured one from the Crystallography Open Database", "before_relaxation": {"space_group": "Cmce", "cell": {"a": 15.803, "b": 12.562, "c": 12.562}, "sites": [["Mo", "8d", 0.1193, 0, 0], ["Mo", "8f", 0, 0.0654, 0.1356], ["Mo", "8f", 0, 0.1357, 0.9347], ["I", "8d", 0.2968, 0, 0], ["I", "8f", 0, 0.1505, 0.3492], ["I", "16g", 0.1233, 0.0736, 0.7915], ["I", "16g", 0.1237, 0.2086, 0.0733]]}}, "measured": ["Measured at an unlisted temperature: a = 15.803 Å, b = 12.562 Å and c = 12.562 Å (Zhurnal Neorganicheskoi Khimii 26, 1964, 1981; COD 1529547). The relaxed volume is 0.7% smaller. In the measured cell, the relaxed fractional coordinates put every atom within 0.02 Å of its measured place."], "notes_on_the_results": {"notes": ["Relaxed MoI₂: space group Cmce, 36 atoms in the primitive cell, 34.39 Å³ per atom, 5.63 g/cm³", "Neighbours: Mo1, Mo2 and Mo3 have 4 Mo at 2.66 to 2.67 Å and 5 I at 2.77 to 2.89 Å. I1 has 1 Mo at 2.81 Å. I2 has 2 Mo at 2.89 Å (133° apart). I3 and I4 have 3 Mo at 2.77 to 2.78 Å.", "The strongest bonds, judged by their lengths, form layers, and the shortest contact between those is I–I at 3.96 Å.", "DFT ends in this structure both from the starting structure and from a learned potential's guess.", "Formation energy: −0.350 eV per atom, from bcc Mo (space group Im-3m) and solid I₂ (space group Cmce).", "Magnetism: no moments survive from a start with parallel spins.", "Band gap (vdW-DF-cx): 1.64 eV, indirect, from a point near k = (0, 0.5, 0.33) to the zone-boundary point k = (0.5, 0.5, 0.5). At their nearest, the two edges' k-points lie 0.22 Å⁻¹ apart. The least direct gap is 1.66 eV, at a point near k = (0, 0.5, 0.38). Spin–orbit coupling, which is left out, may narrow this gap. In our tests on 207 iodides, pooled over methods from PBE and r²SCAN to hybrids and G₀W₀, it took 0.2 eV off the gap in the median, and up to 0.5. Here k is in the reciprocal axes of the conventional cell."]}, "run_times": {"this_calculation": ["The learned potential PET-MAD, first guess at the structure, which DFT may not use (36 atoms): 13 s on 4 vCPUs (Intel Xeon).", "VASP, vdW-DF-cx single point, 2 runs (36 atoms, 4 k-points, spin-polarised, light settings): 4.0 to 5.2 min each on 32 vCPUs (AMD EPYC).", "The learned potential PET-OMat, finite-difference Hessian to precondition DFT's relaxation, 3 runs (36 atoms): 10 s each on 4 vCPUs, summing to 30 s.", "VASP, vdW-DF-cx relaxation, 3 runs (36 atoms): from 10 min (4 k-points, 3 steps) to 24 min (4 k-points, 8 steps) on 32 vCPUs (AMD EPYC), summing to 50 min.", "VASP, vdW-DF-cx single point with band energies (36 atoms, 8 k-points, bands at 51 k-points): 22 min on 32 vCPUs (AMD EPYC).", "Together these used 43 vCPU-hours."]}}